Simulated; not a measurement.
{"film": "fluorosilicate glass (SiOF) with 7% F", "guest": "Pd", "charge": "0", "method": "Plane-wave PAW DFT in our DFT code, at Γ, in fixed periodic cells with one added atom of the guest. Many starts were proposed by a learned potential, and r²SCAN found every structure here, with a cutoff of 330 eV, coarse grids and a held total spin. Energies are single points at those structures, with a free spin and the program's search for lower electronic states, in r²SCAN, r²SCAN+rVV10 and PBEsol at 570 eV, and in HSE06 and DD-PBE0 at 510 eV. (The cutoffs are smooth, and the program's warnings quote their upper ends, 10% higher.) Another method may prefer another site, spin or path than r²SCAN's. DD-PBE0 is PBE0 with 1/ε∞ of exact exchange, here 0.48. A full shell with a wide gap was tested for a magnetic state only in r²SCAN. There is no spin–orbit coupling, and no thermal or zero-point term. A cell's highest filled and lowest empty Kohn–Sham levels are given where they lie at the guest, shifted for its images, which can put them outside the gap.", "cells": "The film is modelled by 5 periodic cells, with no surface, which were chosen from 12 for a low energy and a wide gap. Each was built from chosen groups, with no dangling bond, by Wooten, Winer and Weaire's bond switching on our own rough springs, at a chosen 2.1 g/cm³, so its chemistry is assumed, and a deposited film has more defects. The learned potential PET-MAD-S 1.6 then relaxed each, with or without a brief anneal, and kept whichever of 50 or more local disturbances lowered it, and r²SCAN+rVV10 relaxed it to zero stress. This record uses 3 of them.", "check_against_measurements": "This film and charge haven't been checked. In the method's main check, which it missed, singly charged ions' barriers in SiO₂ and As₂Se₃ were about a quarter too low. Six looser comparisons were from 56% too low to 31% too high, and four disputed or doubtful measurements were missed by factors of 2 to 9.", "known_errors": "Cells' barriers scatter by a median 21% of their mean. A missed chain leaves a barrier too high, and a missed site too low. Searched twice as hard from another seed, 11 barriers under 2.8 eV moved by a mean of 7% (37% at worst). Higher ones are usually too high: 11 moved by a mean of 12% (39% at worst), mostly downwards. The RPA, at r²SCAN's structures, differed from 113 full shells' barriers by a mean of 4%, and VASP's r²SCAN from 14 barriers by 1%. In cells four times as large, 9 barriers at charge +1 moved by a mean of 1.4%, and 3 other saddles weren't found again. Real films have rarer and deeper traps, and other defects, than a few small cells do.", "film_alone": {"atoms_in_a_cell": {"Si": 36, "F": 8, "O": 68}, "density_g_per_cm3": 2.2, "r²SCAN_permittivity_at_Γ_as_a_median_of_three_cells": {"static": 3.58, "optical": 2.07}, "gap_at_Γ_eV": {"r²SCAN": 6.57, "r²SCAN+rVV10": 6.45, "PBEsol": 5.86, "HSE06": 7.68, "DD-PBE0": 10.86}}, "definitions": "A cell's barrier is the highest top on the lowest chain of hops found that takes the guest from its lowest site to a site at least 10 Å away, and counts from the lowest site. The search, in r²SCAN, pulled the guest from the low sites in many directions, ran elastic bands between some of them, converged the saddles that mattered, and relaxed to both sides of each. The other methods were run only at the first site and r²SCAN's one or two highest tops, so they can miss their own highest. It's that atom's own barrier, with no field and no other defect. The charge is the whole cell's, and the barrier has no correction for its images. The film's strain energy is that of its atoms as they stand, with the guest taken away, over the untouched film. Its lasting change compares the last site with the first, each emptied and relaxed. Two of the film's atoms count as bonded up to 0.33 Å over their covalent radii's sum, unless both are Si, Ge, B or P and they share two or more N, O or C neighbours. A bond is listed as broken or made only if their distance also changes by over 0.5 Å, and a metal's contacts with metals, Si or Ge aren't listed.", "this_charge's_mean_energy_over_the_stablest_at_mid-gap_eV": {"r²SCAN": 0.0, "HSE06": 0.33}, "mean_barrier_eV": {"r²SCAN": 0.46, "r²SCAN+rVV10": 0.48, "PBEsol": 0.49, "HSE06": 0.43, "DD-PBE0": 0.37}, "methods_spread_percent_of_r²SCAN's": 26, "methods_agree_on_the_cells'_order": false, "rates": {"about": "log₁₀ of the rate a second of such a move, from each method's mean barrier, with an assumed prefactor of 10¹³ a second, no field, and the film and the charge unchanged. An error of 0.2 eV is 1.5 powers of ten at 400 °C.", "100 °C": {"r²SCAN": 6.8, "r²SCAN+rVV10": 6.5, "PBEsol": 6.4, "HSE06": 7.2, "DD-PBE0": 8.0, "r²SCAN's_slowest_and_fastest_cells": [6.4, 7.1]}, "400 °C": {"r²SCAN": 9.6, "r²SCAN+rVV10": 9.4, "PBEsol": 9.3, "HSE06": 9.8, "DD-PBE0": 10.2, "r²SCAN's_slowest_and_fastest_cells": [9.3, 9.7]}}, "by_cell": {"cell 1": {"search": "273 pulls and 14 bands met 67 sites and 21 converged saddles, in 6,100 force calls, of which the last 3,641 gained little or nothing.", "barrier_eV": {"r²SCAN": 0.44, "r²SCAN+rVV10": 0.47, "PBEsol": 0.43, "HSE06": 0.39, "DD-PBE0": 0.3}, "r²SCAN": {"lowest_site": {"film's_bonds_changed": "none", "neighbours_Å": "O 2.24, O 2.31", "guest's_Bader_charge_e": 0.02, "cell's_moment_μB": 0, "highest_filled_level": {"over_the_film's_valence_edge_eV": 4.19, "share_on_the_guest": 0.86}, "film's_strain_energy_eV": 0.19, "atoms_within_3.6_Å_of_the_guest_xyz": "O 0.70 -0.43 2.08; O -0.43 0.61 -2.19; O 2.04 1.83 -0.88; Si -0.60 -0.30 3.08; Si -0.52 -0.81 -3.01; O 0.59 -1.87 -2.52; Si 2.34 -0.51 2.17; O 3.05 0.58 1.23; Si -0.99 2.14 -2.39; O -1.71 -1.32 2.57; O -0.19 3.08 -1.37; O 1.77 -2.93 -0.40; O -1.02 1.26 3.12; Si 3.35 1.14 -0.26; Si 1.28 3.23 -0.74; O -3.42 -0.87 0.64"}, "highest_top": {"distance_from_the_lowest_site_Å": 10.2, "film's_bonds_changed_since_then": "none", "neighbours_Å": "O 2.40, Si 2.95", "guest's_Bader_charge_e": 0.06, "cell's_moment_μB": 0, "highest_filled_level": {"over_the_film's_valence_edge_eV": 4.24, "share_on_the_guest": 0.9}, "film's_strain_energy_eV": 0.12, "atoms_within_3.6_Å_of_the_guest_xyz": "O -1.02 1.84 -1.14; F 2.19 -1.23 -0.48; O -0.89 -0.35 2.59; O 0.70 1.76 2.25; Si -0.81 1.27 2.54; O -1.87 1.83 1.43; Si -1.51 0.97 -2.40; O -0.25 0.19 -3.04; O 2.80 0.94 0.83; Si -1.65 2.71 0.09; O -2.60 -0.14 -1.95; Si 3.33 -0.16 -0.20; O 0.23 -2.41 -2.43; Si 2.13 2.16 1.63"}, "hops": [{"top_eV": 0.26, "neighbours_at_the_top_Å": "O 2.26, O 2.31", "next_site_eV": 0.01, "neighbours_there_Å": "O 2.09, O 2.09", "guest_moves_Å": 3.3, "film's_largest_move_Å": 0.4, "lesser_sites_passed": 1}, {"top_eV": 0.33, "neighbours_at_the_top_Å": "O 2.29, O 2.48", "next_site_eV": 0.17, "neighbours_there_Å": "O 2.33, O 2.46", "guest_moves_Å": 2.3, "film's_largest_move_Å": 0.3}, {"top_eV": 0.39, "neighbours_at_the_top_Å": "O 2.54", "next_site_eV": 0.13, "neighbours_there_Å": "O 2.22, O 2.23, Si 2.47", "guest_moves_Å": 3.2, "film's_largest_move_Å": 0.3, "lesser_sites_passed": 1}, {"top_eV": 0.4, "neighbours_at_the_top_Å": "O 2.36, O 2.38, Si 2.46, O 2.55", "next_site_eV": 0.13, "neighbours_there_Å": "O 2.13, O 2.23", "guest_moves_Å": 3.5, "film's_largest_move_Å": 0.4, "lesser_sites_passed": 2}, {"top_eV": 0.41, "neighbours_at_the_top_Å": "O 2.20, O 2.39, O 2.51", "next_site_eV": 0.24, "neighbours_there_Å": "O 2.17, O 2.20", "guest_moves_Å": 3.4, "film's_largest_move_Å": 0.4, "lesser_sites_passed": 2}, {"top_eV": 0.44, "neighbours_at_the_top_Å": "O 2.40, Si 2.95", "next_site_eV": 0.24, "neighbours_there_Å": "O 2.21, F 2.32", "guest_moves_Å": 2.7, "film's_largest_move_Å": 0.3}], "film's_bonds_changed_at_the_end": "none", "lasting_change_in_the_film_eV": 0.0}}, "cell 2": {"search": "262 pulls and 15 bands met 67 sites and 28 converged saddles, in 5,725 force calls, of which the last 3,604 gained little or nothing.", "barrier_eV": {"r²SCAN": 0.49, "r²SCAN+rVV10": 0.52, "PBEsol": 0.58, "HSE06": 0.39, "DD-PBE0": 0.35}, "r²SCAN": {"lowest_site": {"film's_bonds_changed": "none", "neighbours_Å": "O 2.26, O 2.30", "guest's_Bader_charge_e": 0.04, "cell's_moment_μB": 0, "highest_filled_level": {"over_the_film's_valence_edge_eV": 3.8, "share_on_the_guest": 0.87}, "film's_strain_energy_eV": 0.2, "atoms_within_3.6_Å_of_the_guest_xyz": "O 1.97 -0.95 0.56; O -2.08 0.21 -0.94; Si 1.66 -2.33 -0.25; Si -2.03 -1.26 -1.67; O 0.36 -3.06 0.34; O 0.49 2.38 -1.94; O -0.81 -1.35 -2.74; O 1.61 -2.09 -1.83; O -2.02 -2.46 -0.59; Si 0.80 -1.29 -2.99; O 1.35 0.22 -3.14; O -1.83 2.81 -0.79; Si 1.80 1.63 -2.49; Si -2.69 1.63 -1.49; O 2.92 1.40 -1.34; Si 3.20 -0.45 1.53"}, "highest_top": {"distance_from_the_lowest_site_Å": 7.0, "film's_bonds_changed_since_then": "none", "neighbours_Å": "Si 2.44, O 2.49, O 2.63, O 2.64, O 2.64", "guest's_Bader_charge_e": 0.06, "cell's_moment_μB": 0, "highest_filled_level": {"over_the_film's_valence_edge_eV": 3.92, "share_on_the_guest": 0.92}, "lowest_empty_level": {"over_the_film's_valence_edge_eV": 5.9, "share_on_the_guest": 0.34}, "film's_strain_energy_eV": 0.57, "atoms_within_3.6_Å_of_the_guest_xyz": "Si 1.79 -1.15 -1.18; O 0.37 -1.69 -1.79; O 2.10 0.42 -1.53; O -2.31 0.85 0.93; O -1.02 -0.95 2.24; F 2.14 -1.79 0.24; O -1.58 2.18 -1.16; Si -2.51 -0.44 1.87; O 1.95 1.15 2.38; Si -2.86 1.68 -0.33"}, "hops": [{"top_eV": 0.48, "neighbours_at_the_top_Å": "O 2.24, O 2.44, O 2.64", "next_site_eV": 0.3, "neighbours_there_Å": "O 2.15, O 2.17", "guest_moves_Å": 3.0, "film's_largest_move_Å": 0.3, "lesser_sites_passed": 1}, {"top_eV": 0.46, "neighbours_at_the_top_Å": "O 2.58", "next_site_eV": 0.41, "neighbours_there_Å": "O 2.35, O 2.39", "guest_moves_Å": 2.9, "film's_largest_move_Å": 0.5, "lesser_sites_passed": 1}, {"top_eV": 0.49, "neighbours_at_the_top_Å": "Si 2.44, O 2.49, O 2.63, O 2.64, O 2.64", "next_site_eV": 0.25, "neighbours_there_Å": "O 2.15, O 2.24", "guest_moves_Å": 3.0, "film's_largest_move_Å": 0.3, "lesser_sites_passed": 1}, {"top_eV": 0.42, "neighbours_at_the_top_Å": "O 2.34, Si 2.86", "next_site_eV": 0.33, "neighbours_there_Å": "O 2.24, O 2.26", "guest_moves_Å": 1.2, "film's_largest_move_Å": 0.4}, {"top_eV": 0.43, "neighbours_at_the_top_Å": "O 2.38", "next_site_eV": 0.3, "neighbours_there_Å": "O 2.24, O 2.25", "guest_moves_Å": 1.7, "film's_largest_move_Å": 0.3}, {"top_eV": 0.38, "neighbours_at_the_top_Å": "O 2.40, O 2.64", "next_site_eV": 0.35, "neighbours_there_Å": "O 2.35, O 2.56", "guest_moves_Å": 1.2, "film's_largest_move_Å": 0.4}], "film's_bonds_changed_at_the_end": "none", "lasting_change_in_the_film_eV": 0.0}}, "cell 3": {"search": "222 pulls and 9 bands met 72 sites and 31 converged saddles, in 6,098 force calls, of which the last 3,729 gained little or nothing.", "barrier_eV": {"r²SCAN": 0.46, "r²SCAN+rVV10": 0.45, "PBEsol": 0.44, "HSE06": 0.53, "DD-PBE0": 0.46}, "r²SCAN": {"lowest_site": {"film's_bonds_changed": "none", "neighbours_Å": "O 2.16, O 2.26, Si 2.49", "guest's_Bader_charge_e": 0.04, "cell's_moment_μB": 0, "highest_filled_level": {"over_the_film's_valence_edge_eV": 3.56, "share_on_the_guest": 0.86}, "film's_strain_energy_eV": 0.61, "atoms_within_3.6_Å_of_the_guest_xyz": "O 0.25 -1.56 -1.46; O 0.09 1.58 1.61; Si 1.85 -1.02 -1.31; O 2.78 -0.93 0.03; O 2.06 0.26 -2.31; Si -0.56 -1.61 -2.90; Si -1.09 1.68 2.74; Si 1.27 2.76 1.53; O -2.63 1.97 -0.91; O 1.66 2.99 -0.02; O -3.38 -0.59 -0.52; O -1.82 0.29 3.08"}, "highest_top": {"distance_from_the_lowest_site_Å": 2.8, "film's_bonds_changed_since_then": "none", "neighbours_Å": "O 2.37, O 2.41, Si 2.44, O 2.51", "guest's_Bader_charge_e": 0.03, "cell's_moment_μB": 0, "highest_filled_level": {"over_the_film's_valence_edge_eV": 3.51, "share_on_the_guest": 0.88}, "film's_strain_energy_eV": 0.61, "atoms_within_3.6_Å_of_the_guest_xyz": "O -0.84 -2.20 -0.30; O 1.65 1.27 -1.22; Si 0.78 -2.22 -0.63; O -1.37 1.45 1.52; O 1.59 -1.36 -1.80; O -0.32 2.86 -0.40; O -1.93 -1.14 1.87; Si 2.53 -0.07 -1.46; O 1.70 -2.27 0.75; Si 1.17 2.81 -1.01; Si -1.98 -2.38 0.82; Si -2.47 0.38 2.05; Si -1.24 2.96 0.92; O 3.38 -0.43 -0.12; F -0.35 0.09 -3.42"}, "hops": [{"top_eV": 0.46, "neighbours_at_the_top_Å": "O 2.37, O 2.41, Si 2.44, O 2.51", "next_site_eV": 0.0, "neighbours_there_Å": "O 2.21, O 2.23", "guest_moves_Å": 4.8, "film's_largest_move_Å": 0.8, "lesser_sites_passed": 2}, {"top_eV": 0.33, "neighbours_at_the_top_Å": "O 2.47, O 2.54", "next_site_eV": 0.11, "neighbours_there_Å": "O 2.16, O 2.20", "guest_moves_Å": 3.4, "film's_largest_move_Å": 0.5, "lesser_sites_passed": 1}, {"top_eV": 0.32, "top_is": "a site with next to no barrier beside it", "neighbours_at_the_top_Å": "O 2.23, O 2.27", "next_site_eV": 0.14, "neighbours_there_Å": "O 2.29, O 2.53", "guest_moves_Å": 1.2, "film's_largest_move_Å": 0.3, "lesser_sites_passed": 2}, {"top_eV": 0.4, "neighbours_at_the_top_Å": "O 2.23, O 2.42", "next_site_eV": 0.35, "neighbours_there_Å": "O 2.15, O 2.20", "guest_moves_Å": 1.5, "film's_largest_move_Å": 0.5}, {"top_eV": 0.43, "neighbours_at_the_top_Å": "O 2.17, O 2.44, O 2.49", "next_site_eV": 0.27, "neighbours_there_Å": "O 2.10, O 2.11", "guest_moves_Å": 1.1, "film's_largest_move_Å": 0.5}], "film's_bonds_changed_at_the_end": "none", "lasting_change_in_the_film_eV": 0.0}}}, "run_times": ["further relaxations at one charge, in r²SCAN at the searches' cutoff, in our DFT code, 3 runs (113 atoms): 83 to 108 s each on one H100.", "a stretch of the search for hops, in r²SCAN at the searches' cutoff, in our DFT code, 3 runs (113 atoms): 849 to 856 s each on one H100.", "single points in r²SCAN, with the search for lower states, in our DFT code, 9 runs (112 to 113 atoms): 125 to 650 s each on 8 vCPUs (AMD EPYC 9755).", "single points in r²SCAN, then r²SCAN+rVV10, then PBEsol, with the search for lower states, in our DFT code, 9 runs (113 atoms): 168 to 304 s each on 8 vCPUs (AMD EPYC 9755).", "single points in HSE06, then DD-PBE0, with the search for lower states, in our DFT code, 6 runs (113 atoms): 832 to 1,510 s each on 16 vCPUs (AMD EPYC 9755, Intel Xeon 6975P-C, Intel Xeon Platinum 8124M, Intel Xeon Platinum 8488C).", "relaxations of the film with the guest taken out, in r²SCAN at the searches' cutoff, in our DFT code, 3 runs (112 atoms): 132 to 182 s each on 4 vCPUs (AMD EPYC 9755).", "single points in HSE06, then DD-PBE0, with the search for lower states, in our DFT code, 3 runs (113 atoms): 32 to 41 s each on one H100."]}